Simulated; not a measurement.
{"formula": "Sc5Co4Ni", "space_group": "P4/mmm", "property": "plasma frequency and Fermi velocity", "method": {"name": "r²SCAN", "program": "The DFT code and BoltzTraP2 26.3.1", "known_error": "In our tests on 28 metals, its plasma frequencies missed the measured ones by 13% in the median and were mostly too high, most of all in the magnets Fe and FeSn, at 1.7 and 2.6 times the measured."}, "notes": ["BoltzTraP2 interpolated the bands from 330 irreducible k-points. The sums over the Fermi surface are at 300 K, without spin–orbit coupling. The plasma frequency is Drude's, unscreened. All electrons are taken to have one mean free path λ, which isn't calculated. Correlations that make electrons heavier are left out.", "These are the figures of the magnetic order that is given, and can change much with that order.", "The remaining notes are on the crystal's structure and ground state.", "r²SCAN puts the magnetic metals Cr, Fe and Co too low in energy beside many of their compounds, so one that has been made can seem unstable, most of all where that element is among its competing phases.", "r²SCAN can give a metal moments that are too large, or that the real one lacks, and can choose the wrong order."], "values": {"plasma_frequency_eV": 4.41, "rms_fermi_velocity_1e5_m_per_s": 5.58, "resistivity_times_mean_free_path_1e-16_ohm_m2": 15.3, "lowest_plasma_frequency_eV": 4.32, "highest_plasma_frequency_eV": 4.45, "resistivity_times_mean_free_path_along_best_axis_1e-16_ohm_m2": 14.5, "resistivity_times_mean_free_path_along_worst_axis_1e-16_ohm_m2": 17.0, "spin_polarisation_of_current_percent": 59}, "structure": {"cell": {"a": 3.146, "c": 15.666}, "sites": [["Sc", "1a", 0, 0, 0], ["Sc", "2g", 0, 0, 0.1996], ["Sc", "2g", 0, 0, 0.3984], ["Co", "2h", 0.5, 0.5, 0.1005], ["Co", "2h", 0.5, 0.5, 0.3024], ["Ni", "1d", 0.5, 0.5, 0.5]], "relaxed_in": "r²SCAN", "starting_structure": "a calculated one from the Open Quantum Materials Database"}, "ground_state": {"method": "r²SCAN", "program": "dft", "energy_above_hull_meV_per_atom": 4, "magnetic_order": "ferromagnetic"}, "notes_on_the_results": {"notes": ["The plasma frequency is 4.45 eV in the ab plane and 4.32 along c, with a root mean square of 4.41.", "The resistivity times λ is 14.5 × 10⁻¹⁶ Ω m² in the ab plane and 17.0 along c, with a harmonic mean of 15.3.", "The mean plasma frequency is 3.94 eV for the majority spin and 1.99 eV for the minority spin, which add in squares. In these sums the two spins have 0.23 and 0.14 states per eV and atom, with root-mean-square velocities of 6.27 and 4.14 × 10⁵ m/s. With one relaxation time, the current's spin polarisation is 59%, in favour of the majority spin."]}, "run_times": {"this_property": ["r²SCAN single point with band energies, 5 runs (10 atoms, 576 k-points, spin-polarised): from 17 s (bands at 63 k-points) to 38 s (bands at 320 k-points) on 16 vCPUs (AMD EPYC), summing to 2.5 min.", "BoltzTraP2, band interpolation and Boltzmann transport, 3 runs (10 atoms): from 13 s (14 bands, 63 irreducible k-points) to 16 s (17 bands, 330 irreducible k-points) on 4 vCPUs (AMD EPYC), summing to 45 s.", "Together these used 42 vCPU-minutes."]}}